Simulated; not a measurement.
{"formula": "BaLaF5", "space_group": "C2/c", "property": "lattice thermal conductivity", "of": {"temperature_K": 300}, "method": {"name": "harmonic phonons by finite displacements in r²SCAN", "program": "Our DFT code for the forces and phonopy 4.13 for the interpolation, with our own scripts for the force constants and sums", "known_error": "In our tests of r²SCAN, 11 of 136 crystals with a measured structure had an imaginary mode, and in 7 crystals whose lowest mode was at 20i to 73i cm⁻¹, VASP's lay within 9 cm⁻¹ of it."}, "notes": ["Wavevectors q are in the reciprocal axes of the conventional cell. After ≡ comes the shortest equivalent one.", "The remaining notes are on the crystal's structure and ground state.", "The gap of a halide in r²SCAN is typically 25 to 35% too narrow, by our tests."], "caution": "Some of these results are doubtful; see the notes after them.", "values": {"conductivity_W_per_m_K": null}, "structure": {"cell": {"a": 4.532, "b": 16.768, "c": 6.095, "beta": 92.68}, "sites": [["Ba", "4e", 0, 0.1775, 0.25], ["La", "4e", 0, 0.4241, 0.25], ["F", "4e", 0, 0.8734, 0.25], ["F", "8f", 0.0091, 0.3107, 0.0009], ["F", "8f", 0.2341, 0.4604, 0.6021]], "relaxed_in": "r²SCAN", "starting_structure": "a calculated one, made by putting other elements into a structure from the Materials Project or the Crystallography Open Database and relaxing it with the learned potential PET-OMat"}, "ground_state": {"method": "r²SCAN", "program": "our DFT code", "energy_above_hull_meV_per_atom": 30, "magnetic_order": "none"}, "notes_on_the_results": {"notes": ["No conductivity was calculated, since the Boltzmann equation needs every phonon to be real.", "There are imaginary modes at 1 of the 6 wavevectors that were calculated. The lowest calculated mode is 17i cm⁻¹ at the zone-boundary point q = (1, 0, 0) ≡ (0, 1, 0). It has 54% of its kinetic energy on Ba, 28% on F and 18% on La. F moves furthest. So the crystal would probably distort at 0 K, unless zero-point motion prevents it. Heat can make such a structure stable, which harmonic phonons can't show."]}, "run_times": {"this_property": ["Our DFT code, r²SCAN single point, 25 runs (14 atoms, 48 k-points): 16 to 34 s each on 4 vCPUs (Intel Xeon), summing to 11 min.", "Our DFT code, r²SCAN single point, 76 runs (28 atoms, 24 k-points): 7 to 29 s each on 16 vCPUs, summing to 20 min.", "Our DFT code, r²SCAN DFPT permittivity and Born charges with their ground state (14 atoms, 40 k-points, further k-points of its own for the field's response): 43 s on 4 vCPUs (AMD EPYC 7R32).", "phonopy, phonon spectrum and thermal properties from given force constants (14 atoms): 5 s on 4 vCPUs (AMD EPYC).", "phonopy, phonon density of states from given force constants (14 atoms): 3 s on 4 vCPUs (AMD EPYC).", "Together these used 6.2 vCPU-hours."]}}